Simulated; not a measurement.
{"formula": "BaMg2F8", "space_group": "C2/m", "property": "elastic stiffness", "method": {"name": "r²SCAN, from the stresses under small strains with the atoms relaxed, at 0 K", "program": "dft", "known_error": "In our tests of r²SCAN on semiconductors and insulators without moments, the bulk modulus was typically 6% from the measured one (167 crystals), and the shear modulus 4%, mostly too high (57)."}, "notes": ["The remaining notes are on the crystal's structure and ground state.", "The gap of a halide in r²SCAN is typically 25 to 35% too narrow, by our tests."], "caution": "Some of these results are doubtful; see the notes after them.", "values": {"bulk_modulus_GPa": null, "shear_modulus_GPa": null, "young_modulus_GPa": null, "poisson_ratio": null, "elastically_stable": null, "elastic_constants_GPa": null, "density_g_per_cm3": 4.19}, "structure": {"cell": {"a": 6.175, "b": 11.079, "c": 3.921, "beta": 91.35}, "sites": [["Ba", "2a", 0, 0, 0], ["Mg", "4h", 0, 0.2711, 0.5], ["F", "4g", 0, 0.2539, 0], ["F", "4i", 0.4434, 0, 0.1557], ["F", "8j", 0.2215, 0.1318, 0.5126]], "relaxed_in": "r²SCAN", "starting_structure": "a calculated one from the Alexandria database"}, "ground_state": {"method": "r²SCAN", "program": "dft", "energy_above_hull_meV_per_atom": 68, "magnetic_order": "none"}, "notes_on_the_results": {"notes": ["A strain of about 1% moves atoms by up to 0.25 Å, and that cell ends about 3 meV per atom below the relaxed crystal. So the crystal is unstable, or only a small barrier keeps it from a lower structure, and there are no reliable elastic constants. Atoms of the site F2, counting that element's sites in the structure's order, move furthest, one of them roughly along b, under the strain ε₅ = +1.5%, ε₆ = −1.5% (x along a and y in the plane of a and b).", "A linear fit to the stresses all the same gives, in GPa, C₁₁ = 157, C₁₂ = 44.3, C₁₃ = 47.4, C₂₂ = 101, C₂₃ = 47.8, C₃₃ = 171, C₄₄ = 5.9, C₅₅ = 35.4, C₆₆ = −83.4, C₁₅ = 1.0, C₂₅ = −12.4, C₃₅ = −6.5, C₄₆ = 64.1 (atoms relaxed under strains of about 1%, x along a and y in the plane of a and b). By those the crystal would be mechanically unstable, but such a fit can't show that it is. These numbers may be far off, and don't count as results.", "That fit includes the lower structure's stress, so its numbers aren't this crystal's."]}, "run_times": {"this_property": ["r²SCAN relaxation in a fixed cell for the elastic constants, 8 runs (11 atoms, 144 k-points): from 8 s (4 steps) to 21 s (8 steps) on 16 vCPUs (AMD EPYC), summing to 1.7 min."]}}